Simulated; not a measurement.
{"material": "amorphous Al₇₇Ti₁₄Hf₉ oxide", "family": "optical oxide films and glasses", "design": {"base": "Al", "second": "Hf", "second_percent": 9, "third": "Ti", "third_percent": 14, "fourth": null, "fourth_percent": 0}, "nominal_atomic_percent": {"Al": 29.45, "Hf": 3.44, "O": 61.76, "Ti": 5.35}, "method": "One cell of this glass, which learned potentials quenched from the melt and DFT then relaxed. One cell's values scatter about the glass's. Springs kept the hot anions from pairing. So fast a quench leaves more disorder than a real glass has, and the composition may really crystallise or unmix. VASP then calculated the cells in r²SCAN+rVV10 at one k-point, without spin. A learned potential proposes how the ions follow a strain or a field, and directions in which it slides are pinned. That can leave one cell's modulus a fifth too high. The moduli are Voigt's averages, an upper bound. Neighbours are counted within 1.32 times the cation's usual distance to its three nearest anions, and their means are over the cations. The mean bond length averages each kind of bond's median. The formation energy is from the elements' crystals and molecules, with no correction. The electrons' responses are plain r²SCAN's. The spectrum is of independent electrons on a finer mesh, with the empty bands raised by HSE06's shift. Tauc's line is fitted where α is 30,000 to 200,000 per cm, and no gap is given where it ends well below the cells' lowest transitions. The index is at 633 nm, from ε∞ in a finite field, with that spectrum's dispersion.", "check_against_measurements": {"summary": "Against measurements on dense films and bulk glasses of oxides and oxynitrides, this method's mean error, and its root-mean-square error in a change, were: density 1% low and 5% (45 cases); Young's modulus 18% low and 21% (29 cases); index 1% high and 3% (34 cases); dielectric constant κ 3% low and 37% (76 cases); Tauc gap 13% low and 23% (31 cases, and 1 with no value). Over amorphous materials of all sorts, they were 1% high and 2% for 50 bond lengths, and 1% high and 13% for 53 coordination numbers. No formation energy or thermal conductivity was compared.", "properties": {"density": {"bar": "met", "least_change_taken_as_resolved": "12%"}, "Young's modulus": {"bar": "missed, with an error in a change of 21% (23% among films), against a bar of 11% and 64% for predicting no change", "least_change_taken_as_resolved": "26%"}, "refractive index": {"bar": "missed, with an error in a change of 4.1% among films, against a bar of 3.5% and 19% for predicting no change", "least_change_taken_as_resolved": "7%"}, "dielectric constant κ": {"bar": "missed, with an error in a change of 37% (45% among films), against a bar of 15% and 90% for predicting no change", "least_change_taken_as_resolved": "57%"}, "Tauc gap": {"bar": "missed, with an error in a change of 23%, against a bar of 9% and 39% for predicting no change", "least_change_taken_as_resolved": "26%"}, "mean bond length": {"bar": "missed, with an error in a change of 2.7% among films, against a bar of 2% and 22% for predicting no change", "least_change_taken_as_resolved": "4%"}, "mean coordination number": {"bar": "missed, with an error in a change of 13% (15% among films), against a bar of 10% and 69% for predicting no change", "least_change_taken_as_resolved": "17%"}}}, "atoms_in_the_cell": {"Al": 30, "Hf": 4, "O": 63, "Ti": 5}, "density_g_per_cm3": 4.011, "youngs_modulus_gpa": 151.558, "mean_coordination": 4.795, "mean_bond_length_angstrom": 1.864, "formation_energy_ev_per_atom": -3.282, "static_dielectric_constant": 10.262, "refractive_index": 1.806, "tauc_gap_ev": 4.531, "bulk_modulus_gpa": 124.707, "shear_modulus_gpa": 58.406, "electronic_dielectric_constant": 3.182, "hse06_gap_between_levels_at_gamma_ev": 4.773, "failures": [], "structure_from_the_learned_potential": {"cubic_cell_side_angstrom": 10.472, "positions_angstrom": {"Al": [[0.61, 7.316, 9.595], [3.986, 7.091, 9.594], [2.914, 2.294, 3.398], [2.583, 9.233, 6.556], [7.383, 9.703, 5.076], [4.568, 4.776, 2.74], [7.219, 0.477, 9.904], [9.948, 2.588, 1.619], [8.382, 3.37, 9.348], [2.708, 7.042, 1.822], [5.652, 8.858, 7.544], [5.071, 5.715, 7.367], [4.349, 0.598, 5.821], [7.05, 1.638, 7.038], [3.168, 3.71, 5.617], [8.943, 2.243, 4.629], [2.762, 9.339, 3.386], [2.141, 4.077, 0.942], [3.116, 6.784, 5.1], [5.091, 0.273, 3.173], [0.522, 7.027, 6.909], [8.005, 6.176, 0.398], [0.669, 4.325, 8.285], [5.571, 4.408, 10.125], [2.193, 9.325, 0.068], [3.318, 3.551, 8.558], [4.826, 2.301, 1.069], [7.531, 1.367, 2.483], [6.163, 7.051, 4.784], [10.365, 5.833, 1.445]], "Hf": [[9.664, 10.124, 7.73], [8.992, 7.164, 3.838], [8.349, 4.764, 6.324], [4.468, 0.846, 8.915]], "O": [[3.099, 0.193, 10.075], [10.22, 8.176, 7.969], [1.138, 9.432, 4.06], [1.24, 10.205, 7.002], [8.803, 10.154, 9.506], [7.847, 0.292, 1.15], [3.077, 7.505, 3.544], [9.493, 8.824, 2.38], [3.972, 4.289, 7.074], [1.359, 6.554, 0.715], [5.65, 1.062, 0.119], [4.609, 2.948, 9.63], [1.417, 3.204, 3.705], [7.621, 6.037, 4.901], [10.371, 1.223, 5.077], [0.983, 6.029, 8.272], [4.283, 7.199, 0.85], [8.631, 6.014, 2.066], [0.441, 9.092, 10.357], [7.062, 8.174, 3.614], [4.08, 9.822, 7.356], [5.403, 4.025, 1.352], [4.733, 6.469, 5.721], [6.89, 7.49, 0.525], [10.413, 0.816, 1.974], [2.809, 1.892, 8.014], [4.108, 3.613, 4.004], [0.432, 4.084, 1.447], [5.129, 9.307, 2.261], [4.368, 5.364, 9.269], [3.021, 1.869, 5.398], [9.235, 2.559, 0.083], [6.164, 9.97, 8.782], [7.755, 2.787, 5.906], [1.905, 3.939, 9.595], [8.658, 2.681, 2.832], [5.761, 0.195, 4.785], [9.366, 4.209, 8.112], [6.481, 8.425, 6.061], [0.32, 6.146, 3.229], [2.49, 7.985, 9.363], [5.317, 1.542, 7.003], [2.329, 5.238, 5.114], [9.617, 3.89, 4.884], [9.148, 8.916, 5.006], [7.394, 2.023, 8.738], [3.107, 2.664, 1.559], [10.337, 1.589, 7.88], [6.698, 5.101, 7.33], [3.441, 9.613, 5.08], [8.111, 0.583, 3.976], [3.374, 0.608, 3.07], [1.366, 3.6, 6.78], [10.019, 6.199, 5.728], [2.092, 7.591, 6.303], [9.615, 6.399, 10.269], [5.815, 1.718, 2.524], [5.479, 6.239, 3.173], [7.963, 0.13, 6.668], [7.311, 4.704, 10.049], [2.386, 8.849, 1.708], [3.022, 5.235, 1.989], [5.049, 7.375, 8.209]], "Ti": [[5.826, 7.717, 1.948], [10.108, 10.199, 3.901], [9.606, 9.94, 0.948], [0.691, 4.71, 4.367], [1.3, 1.664, 6.834]]}}, "structure_relaxed_by_dft": {"cubic_cell_side_angstrom": 10.468, "positions_angstrom": {"Al": [[0.639, 7.351, 9.629], [4.015, 7.115, 9.607], [3.006, 2.198, 3.392], [2.563, 9.168, 6.65], [7.321, 9.678, 5.035], [4.612, 4.783, 2.691], [7.25, 0.505, 9.849], [9.979, 2.625, 1.612], [8.39, 3.405, 9.308], [2.729, 7.049, 1.869], [5.67, 8.855, 7.543], [5.041, 5.7, 7.405], [4.328, 0.557, 5.811], [7.08, 1.665, 6.993], [3.384, 3.698, 5.533], [8.984, 2.307, 4.607], [2.679, 9.309, 3.471], [2.162, 4.062, 1.034], [3.013, 6.661, 5.123], [5.119, 0.21, 3.079], [0.463, 6.984, 6.971], [8.004, 6.106, 0.399], [0.576, 4.345, 8.529], [5.521, 4.361, 10.016], [2.237, 9.354, 0.123], [3.064, 3.424, 8.423], [4.801, 2.304, 1.02], [7.507, 1.445, 2.476], [6.092, 7.01, 4.768], [10.354, 5.954, 1.503]], "Hf": [[9.626, 10.081, 7.655], [8.954, 7.144, 3.914], [8.337, 4.825, 6.3], [4.487, 0.848, 8.895]], "O": [[3.193, 0.211, 10.172], [10.248, 8.184, 8.044], [1.035, 9.383, 4.041], [1.208, 10.184, 7.009], [8.824, 10.14, 9.47], [7.947, 0.536, 1.064], [3.055, 7.487, 3.611], [9.398, 8.895, 2.354], [3.994, 4.229, 7.078], [1.379, 6.581, 0.755], [5.731, 1.197, 0.04], [4.468, 2.952, 9.534], [1.434, 2.919, 3.647], [7.534, 5.959, 4.816], [10.334, 1.221, 5.085], [0.971, 6.026, 8.35], [4.28, 7.171, 0.883], [8.61, 6.028, 2.088], [0.484, 9.11, 10.409], [7.016, 8.172, 3.63], [4.094, 9.795, 7.366], [5.356, 4.032, 1.268], [4.659, 6.385, 5.714], [6.889, 7.423, 0.458], [10.431, 0.87, 1.938], [2.794, 1.69, 7.977], [4.205, 3.589, 3.938], [0.479, 4.181, 1.766], [5.377, 9.394, 1.993], [4.388, 5.419, 9.24], [3.085, 1.902, 5.368], [9.529, 2.887, 10.457], [6.18, 9.96, 8.793], [7.802, 2.826, 5.864], [1.868, 3.912, 9.747], [8.67, 2.74, 2.812], [5.697, 0.095, 4.722], [9.326, 4.268, 8.076], [6.451, 8.376, 6.047], [0.312, 6.285, 3.273], [2.516, 8.026, 9.381], [5.35, 1.51, 6.955], [2.249, 5.059, 5.058], [9.783, 3.948, 4.866], [9.083, 8.951, 5.005], [7.471, 2.027, 8.7], [3.123, 2.635, 1.584], [10.239, 1.554, 7.819], [6.693, 5.123, 7.325], [3.319, 9.624, 5.142], [8.072, 0.626, 3.947], [3.404, 0.508, 3.069], [1.472, 3.545, 7.214], [9.782, 6.358, 5.84], [2.037, 7.521, 6.325], [9.63, 6.384, 10.301], [5.778, 1.726, 2.497], [5.459, 6.252, 3.152], [7.902, 0.12, 6.625], [7.284, 4.649, 10.041], [2.432, 8.848, 1.76], [2.99, 5.227, 2.101], [5.029, 7.395, 8.184]], "Ti": [[5.881, 7.715, 1.899], [10.032, 10.205, 3.884], [9.617, 9.982, 0.925], [0.775, 4.539, 3.968], [1.239, 1.659, 6.835]]}}, "run_times": ["melt and quench on the learned potential PET-MAD-S 1.6, 6 runs (102 atoms): 3,788 to 5,838 s each on 4 vCPUs (AMD EPYC, Intel Xeon).", "r²SCAN+rVV10 relaxation in VASP, 6 runs (102 atoms): 234 to 709 s each on 16 vCPUs (AMD EPYC, Intel Xeon).", "r²SCAN response to a field in VASP, 4 runs (102 atoms): 608 to 1,109 s each on 16 vCPUs (AMD EPYC, Intel Xeon).", "r²SCAN+rVV10 force constants in VASP, 4 runs (102 atoms): 480 to 879 s each on 16 vCPUs (AMD EPYC, Intel Xeon).", "r²SCAN+rVV10 elastic constants in VASP, 6 runs (102 atoms): 699 to 1,951 s each on 16 vCPUs (AMD EPYC, Intel Xeon).", "HSE06 levels in VASP, 4 runs (102 atoms): 92 to 131 s each on 16 vCPUs (Intel Xeon).", "r²SCAN optical spectrum in VASP, 4 runs (102 atoms): 358 to 566 s each on 16 vCPUs (AMD EPYC, Intel Xeon)."]}